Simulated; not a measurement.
{"formula": "C20H13BrO2S", "space_group": "P-1", "property": "orbital make-up of the electronic states", "method": {"name": "r²SCAN+rVV10, with Löwdin's projections of the states", "program": "our DFT code", "known_error": "In our tests on 61 crystals, our DFT code and VASP agreed within 0.05 eV on a centre and 1 point on a share nine times in ten, but another choice of orbitals often changes a share by 10 to 60% of itself, and typically moves a centre by 0.1 eV, or by 0.3 for an early metal's d and 0.7 for a metal's p."}, "notes": ["Our DFT code projects the states on free atoms' orbitals, made orthogonal by Löwdin's method, and our own script averages over energy, so counts and shares are approximate.", "A shell's centre is the mean energy of the middle 80% of its filled states, over all its element's atoms, and its marks are the means around their 10% and 90% points. Its count includes its share of the bonds, so a formally empty shell has one too.", "Energies are from the valence-band top, and states are counted down to −12 eV. A shell may have gaps between its marks, so its centre is a mean and needn't be a level. Weight in a distant band can pull a mark far out, and the centre too.", "The shares of the highest filled and the lowest empty state are means over any states that are degenerate with them. Those within 0.3 eV can differ, since a flatter band nearby can outweigh that state.", "The rest of the states lies in shells that aren't named, such as most elements' outer s, or in no orbital, as between the atoms.", "These states are calculated without spin–orbit coupling, which would split Br 4p.", "The remaining notes are on the crystal's structure and ground state.", "In a crystal of molecules, the gap in r²SCAN+rVV10 was typically 35 to 45% narrower than by G₀W₀ in our tests."], "caution": "Some of these results are doubtful; see the notes after them.", "values": {"filled_shells": {"C 2p": {"electrons_per_atom": 2.8, "centre_eV": -5.04, "lower_mark_eV": -9.7, "upper_mark_eV": -1.3}, "H 1s": {"electrons_per_atom": 0.7, "centre_eV": -6.12, "lower_mark_eV": -10.1, "upper_mark_eV": -3.4}, "O 2p": {"electrons_per_atom": 4.4, "centre_eV": -4.36, "lower_mark_eV": -8.3, "upper_mark_eV": -1.1}, "S 3p": {"electrons_per_atom": 2.7, "centre_eV": -5.51, "lower_mark_eV": -9.1, "upper_mark_eV": -1.2}, "Br 4p": {"electrons_per_atom": 5.0, "centre_eV": -2.72, "lower_mark_eV": -5.7, "upper_mark_eV": -1.2}}, "shares_within_0.3_eV_of_the_valence_band_top_percent": {"C 2p": 87, "O 2p": 5, "S 3p": 3, "Br 4p": 1, "the rest": 3}, "shares_within_0.3_eV_of_the_conduction_band_bottom_percent": {"C 2p": 87, "O 2p": 5, "S 3p": 2, "H 1s": 1, "the rest": 6}, "shares_of_the_highest_filled_state_percent": {"C 2p": 88, "O 2p": 5, "S 3p": 3, "Br 4p": 1, "the rest": 3}, "shares_of_the_lowest_empty_state_percent": {"C 2p": 85, "O 2p": 5, "S 3p": 3, "H 1s": 1, "the rest": 6}}, "structure": {"cell": {"a": 8.174, "b": 9.217, "c": 11.513, "alpha": 73.38, "beta": 83.54, "gamma": 68.18}, "sites": [["C", "2i", -0.01, -0.0019, 0.193], ["C", "2i", 0.0217, 0.5578, 0.6903], ["C", "2i", 0.0548, 0.9285, 0.7124], ["C", "2i", 0.0767, 0.3018, 0.2767], ["C", "2i", 0.1089, 0.5169, 0.1368], ["C", "2i", 0.1422, 0.0218, 0.86], ["C", "2i", 0.1398, 0.5205, 0.5906], ["C", "2i", 0.1505, 0.6422, 0.4876], ["C", "2i", 0.161, 0.348, 0.1632], ["C", "2i", 0.1686, 0.6097, 0.0374], ["C", "2i", 0.2264, 0.8788, 0.6674], ["C", "2i", 0.2466, 0.3593, 0.5964], ["C", "2i", 0.2667, 0.604, 0.3944], ["C", "2i", 0.2738, 0.2669, 0.0829], ["C", "2i", 0.2843, 0.5285, 0.9593], ["C", "2i", 0.3146, 0.9701, 0.8176], ["C", "2i", 0.357, 0.8997, 0.7211], ["C", "2i", 0.3328, 0.3606, 0.983], ["C", "2i", 0.3632, 0.3219, 0.503], ["C", "2i", 0.3744, 0.4442, 0.4017], ["H", "2i", 0.0654, 0.7671, 0.4788], ["H", "2i", 0.1115, 0.079, 0.9339], ["H", "2i", 0.1262, 0.957, 0.1629], ["H", "2i", 0.1303, 0.7394, 0.0206], ["H", "2i", 0.2388, 0.2638, 0.6749], ["H", "2i", 0.2734, 0.7003, 0.3162], ["H", "2i", 0.2576, 0.8246, 0.5918], ["H", "2i", 0.3142, 0.1372, 0.0992], ["H", "2i", 0.3369, 0.5953, 0.8808], ["H", "2i", 0.4155, 0.9887, 0.8581], ["H", "2i", 0.4474, 0.1965, 0.5115], ["H", "2i", 0.4665, 0.4166, 0.3287], ["H", "2i", 0.4915, 0.8642, 0.6876], ["O", "2i", -0.004, 0.5734, 0.2235], ["O", "2i", 0.2869, -0.0025, 0.317], ["S", "2i", 0.1131, 0.0979, 0.3588], ["Br", "2i", 0.5099, 0.7439, 0.1277]], "relaxed_in": "r²SCAN+rVV10", "starting_structure": "a measured one from the Crystallography Open Database"}, "ground_state": {"method": "r²SCAN+rVV10", "program": "our DFT code", "energy_above_hull_meV_per_atom": 247, "magnetic_order": "none"}, "notes_on_the_results": {"notes": ["What a shell has below the lowest energy that is counted, as in the 2s bands of N, O and F, is left out, so its count can be short. That limit may run through a band here, so the marks and centres of H 1s may depend on it.", "The remaining notes are on the crystal's structure and ground state.", "Its volume ends 7% smaller than in the measured structure from which it began. The calculation leaves out thermal and zero-point expansion."]}, "run_times": {"this_property": ["Our DFT code, r²SCAN+rVV10 single point with density of states (74 atoms, 36 k-points, 280-point k-mesh for the density of states): 4.7 min on 16 vCPUs (Intel Xeon)."]}}